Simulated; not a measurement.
{"formula": "C6H6BBrO2", "space_group": "P-1", "property": "electric field gradients and quadrupole couplings", "method": {"name": "r²SCAN+rVV10", "program": "dft", "known_error": "In our tests on 74 crystals, 83 quadrupole couplings of various elements lay typically 10% from the measured ones, and within 25% four times in five, though small ones can be far off."}, "notes": ["The gradients are for atoms at rest. Vzz is the tensor's principal value of largest size. A coupling is the size of eQVzz/h, for the isotope's tabulated quadrupole moment Q (Stone, IAEA, INDC(NDS)-0833, 2021). A site's number counts its element's sites in the structure's order.", "Our tests had no ²H. Where water or a CH₃, NH₃ or NH₄ group turns, a measured coupling is an average, and can be far smaller.", "The remaining notes are on the crystal's structure and ground state.", "In a crystal of molecules, the gap in r²SCAN+rVV10 was typically 35 to 45% narrower than by G₀W₀ in our tests."], "structure": {"cell": {"a": 4.863, "b": 6.94, "c": 10.387, "alpha": 96.93, "beta": 90.74, "gamma": 96.29}, "sites": [["C", "2i", 0.0171, 0.3959, 0.3017], ["C", "2i", 0.0375, 0.7355, 0.1758], ["C", "2i", 0.1582, 0.4228, 0.864], ["C", "2i", 0.1628, 0.5888, 0.8016], ["C", "2i", 0.2159, 0.5572, 0.3362], ["C", "2i", 0.2283, 0.724, 0.2744], ["H", "2i", 0.041, 0.8658, 0.1275], ["H", "2i", 0.2355, 0.0835, 0.4957], ["H", "2i", 0.3021, 0.4166, 0.9433], ["H", "2i", 0.3648, 0.5496, 0.4137], ["H", "2i", 0.3947, 0.8499, 0.6083], ["H", "2i", 0.3876, 0.844, 0.3023], ["B", "2i", 0.0158, 0.2206, 0.3834], ["O", "2i", 0.2168, 0.896, 0.59], ["O", "2i", 0.2604, 0.1855, 0.4371], ["Br", "2i", 0.4172, 0.8084, 0.8725]], "relaxed_in": "r²SCAN+rVV10", "starting_structure": "a measured one from the Crystallography Open Database"}, "values": {"sites": {"C1": {"Vzz_1e21_V_per_m2": 2.87, "asymmetry": 0.69}, "C2": {"Vzz_1e21_V_per_m2": 3.21, "asymmetry": 0.14}, "C3": {"Vzz_1e21_V_per_m2": 2.63, "asymmetry": 0.24}, "C4": {"Vzz_1e21_V_per_m2": -3.65, "asymmetry": 0.71}, "C5": {"Vzz_1e21_V_per_m2": 3.19, "asymmetry": 0.14}, "C6": {"Vzz_1e21_V_per_m2": 2.98, "asymmetry": 0.1}, "H1": {"Vzz_1e21_V_per_m2": 2.87, "asymmetry": 0.06, "isotope": "2H", "quadrupole_coupling_size_MHz": 0.198, "highest_NQR_line_MHz": 0.152}, "H2": {"Vzz_1e21_V_per_m2": 3.15, "asymmetry": 0.11, "isotope": "2H", "quadrupole_coupling_size_MHz": 0.218, "highest_NQR_line_MHz": 0.169}, "H3": {"Vzz_1e21_V_per_m2": 2.88, "asymmetry": 0.07, "isotope": "2H", "quadrupole_coupling_size_MHz": 0.199, "highest_NQR_line_MHz": 0.153}, "H4": {"Vzz_1e21_V_per_m2": 2.85, "asymmetry": 0.05, "isotope": "2H", "quadrupole_coupling_size_MHz": 0.197, "highest_NQR_line_MHz": 0.15}, "H5": {"Vzz_1e21_V_per_m2": 3.45, "asymmetry": 0.09, "isotope": "2H", "quadrupole_coupling_size_MHz": 0.239, "highest_NQR_line_MHz": 0.185}, "H6": {"Vzz_1e21_V_per_m2": 2.91, "asymmetry": 0.06, "isotope": "2H", "quadrupole_coupling_size_MHz": 0.201, "highest_NQR_line_MHz": 0.154}, "B": {"Vzz_1e21_V_per_m2": 3.07, "asymmetry": 0.37, "isotope": "11B", "quadrupole_coupling_size_MHz": 3.01, "highest_NQR_line_MHz": 1.54}, "O1": {"Vzz_1e21_V_per_m2": 10.2, "asymmetry": 0.53, "isotope": "17O", "quadrupole_coupling_size_MHz": 6.3, "highest_NQR_line_MHz": 1.8}, "O2": {"Vzz_1e21_V_per_m2": 9.73, "asymmetry": 0.3, "isotope": "17O", "quadrupole_coupling_size_MHz": 6.02, "highest_NQR_line_MHz": 1.78}, "Br": {"Vzz_1e21_V_per_m2": 71.8, "asymmetry": 0.1, "Vzz_axis": "towards a neighbouring C", "isotope": "79Br", "quadrupole_coupling_size_MHz": 536, "highest_NQR_line_MHz": 268}}}, "ground_state": {"method": "r²SCAN+rVV10", "program": "dft", "energy_above_hull_meV_per_atom": 187, "magnetic_order": "none"}, "notes_on_the_results": {"notes": ["By Löwdin's projections, Br's p orbital along the axis of Vzz holds 1.23 electrons, and the two across it 1.94 each on average. These counts move charge from anions to cations, so they compare only between sites with like neighbours, and to about 0.03 electron. In our tests such counts followed large changes of a gradient, but not always those of about 10%.", "The remaining notes are on the crystal's structure and ground state.", "Its volume ends 7% smaller than in the measured structure from which it began. The calculation leaves out thermal and zero-point expansion."]}, "run_times": {"this_property": ["r²SCAN+rVV10 single point with electric field gradients (32 atoms, 120 k-points): 30 s on 16 vCPUs (Intel Xeon).", "r²SCAN+rVV10 single point (32 atoms, 120 k-points): 28 s on 16 vCPUs (Intel Xeon).", "Together these used 15 vCPU-minutes."]}}